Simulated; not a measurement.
{"reaction": "[In(OMe)]2 → 2 In(OMe)", "what": "Splitting the dimer of methoxoindium, in the gas", "ligands": {"OMe": "methoxo"}, "about": "Each species is calculated as one uncharged molecule in vacuum, in its lowest form found, whatever its form in a real solid, liquid or vapour. Molecules are chosen to fill series, and some have never been made.", "series": ["Splitting the dimer of M(OMe), in the gas", "Splitting the dimer of InZ, in the gas"], "method": {"program": "The DFT code, in Gaussian basis sets, with all electrons and scalar relativity (X2C).", "structures": "Shapes, conformers and spins were searched with the learned potential OrbMol-v2. The lowest few of each spin were then relaxed in PBE0-D3(BJ), which also gave the harmonic vibrations. That used x2c-TZVPPall on C and H, and the energies' basis on other atoms.", "energies": "Single points on those structures, each with a search for lower electronic states, in x2c-TZVPPall (quadruple zeta from K on) with added diffuse functions, and with no counterpoise correction. Open shells are unrestricted, and so is a singlet where that lowers it. Each species has the spin that is lowest in ωB97M-V, which is the main method. ωB97M(2) is a double hybrid.", "CCSD(T)": "On restricted Hartree–Fock orbitals, in x2c-TZVPPall, plus MP2's change on going to x2c-QZVPPall with added diffuse functions. Hf to Hg instead have cc-pwCVTZ-PP and cc-pwCVQZ-PP, with core potentials. The valence is correlated, with any shells just under it, and the rest is frozen. It isn't extrapolated to a complete basis.", "thermal_terms": "An ideal gas at 1 bar, of rigid rotors with PBE0-D3(BJ)'s unscaled harmonic vibrations. The entropy of modes under about 100 cm⁻¹ is damped by Grimme's formula. Only one conformer counts, so entropies and free energies of floppy molecules are rough. All the methods share these terms, and the spin–orbit shift.", "charges_and_bond_orders": "Intrinsic charges and spin populations come from the DFT code's own form of intrinsic atomic orbitals, and bond orders are Wiberg–Mayer indices in similar orbitals.", "spin_orbit_coupling": "Its shift is that of self-consistent two-component PBE0, in a triple-zeta basis with spin–orbit core potentials on heavy atoms. A light degenerate radical has its first-order lowering instead, and a free F, Cl or Br atom has its hydride's shift plus that lowering (an atom's from the DFT code's built-in PBE atom)."}, "check_against_measurements": "This reaction counts as unchecked, as the check had too few cases like it. On 20 measured enthalpies of splitting dimers (halides of Li, Na, K, Al, Ga, In, Sn and Fe, and Al2Me6), ωB97M-V is off by a mean of 5 kJ/mol (3.1%), and passes the marks that were set beforehand.", "check_of_the_search": "Of 139 random reactions that were searched again, with 2.5 times the effort and other random starts, 0 of 263 species and 2 of 32 saddles came out over 4 kJ/mol lower. The largest fall in a barrier was 41 kJ/mol (13%). The reaction enthalpies moved by a mean of 0.1 kJ/mol (0.04%). That leaves out 1 whose repeat hadn't ended.", "products_less_reactants": {"enthalpy_at_298_K_kJ_per_mol": {"ωB97M-V": 157.3, "PBE0-D3(BJ)": 149.4, "r²SCAN-D4": 158.3, "ωB97M(2)": 158.4, "CCSD(T)": 160.4}, "agreement": "The 5 values agree on its sign. They span 11 kJ/mol, or 7% of ωB97M-V's.", "its_parts_kJ_per_mol": {"ωB97M-V electronic energy": 163.4, "spin–orbit shift": -0.1, "PBE0-D3(BJ) zero-point energy": -6.1, "heating to 298 K": 0.1}, "PBE0-D3(BJ)_entropy_at_298_K_J_per_mol_K": 176, "ωB97M-V_Gibbs_energy_at_1_bar_kJ_per_mol": {"298 K": 105, "500 K": 69, "700 K": 35}, "D3(BJ)_dispersion's_part_of_PBE0's_value_kJ_per_mol": 11.0}, "ceilings_on_the_rate": {"method": "A rough ceiling, as no path was searched: the equilibrium constant, times the rate at which the two products would rejoin if every collision of hard spheres 5 Å across did so, and at most kT/h. A barrier to rejoining, a change of spin or the need to line up makes the real rate lower, perhaps by powers of ten. It's the forward rate alone, in the high-pressure limit, so a small molecule at a reactor's pressure can be far slower, and a surface far faster. The rates aren't checked against measurements, and an error of 10 kJ/mol changes one 8-fold at 300 °C. The methods share their entropies, whose error can be tenfold too, and isn't in the spread.", "200 °C": {"log10_of_the_rate_per_s": {"ωB97M-V": 1.2, "PBE0-D3(BJ)": 2.0, "r²SCAN-D4": 1.1, "ωB97M(2)": 1.0, "CCSD(T)": 0.8}, "spread_across_methods_in_powers_of_ten": 1.2, "in_ωB97M-V": {"set_by": "the products' parting", "ΔH_kJ_per_mol": 155, "log10_of_the_prefactor_of_exp(−ΔH/RT)_per_s": 18.2}}, "300 °C": {"log10_of_the_rate_per_s": {"ωB97M-V": 4.1, "PBE0-D3(BJ)": 4.8, "r²SCAN-D4": 4.0, "ωB97M(2)": 4.0, "CCSD(T)": 3.8}, "spread_across_methods_in_powers_of_ten": 1.0, "in_ωB97M-V": {"set_by": "the products' parting", "ΔH_kJ_per_mol": 153, "log10_of_the_prefactor_of_exp(−ΔH/RT)_per_s": 18.1}}, "400 °C": {"log10_of_the_rate_per_s": {"ωB97M-V": 6.2, "PBE0-D3(BJ)": 6.8, "r²SCAN-D4": 6.1, "ωB97M(2)": 6.1, "CCSD(T)": 5.9}, "spread_across_methods_in_powers_of_ten": 0.9, "in_ωB97M-V": {"set_by": "the products' parting", "ΔH_kJ_per_mol": 151, "log10_of_the_prefactor_of_exp(−ΔH/RT)_per_s": 17.9}}}, "species": [{"species": "[In(OMe)]2", "name": "methoxoindium dimer", "formula": "C2H6In2O2", "spin": "singlet", "starts_relaxed": {"by the learned potential": 64, "by DFT, until clearly higher": 1}, "in_PBE0-D3(BJ)": {"bonds_to_the_centre": [{"ligand": "OMe", "count": 2, "binds": "bridging", "distances_Å": {"In–O": [2.218, 2.22]}, "sum_of_those_bonds'_orders": 0.92, "ligand's_intrinsic_charge_e": -0.48}], "angles_degrees": {"O–In–O": [73]}, "distance_between_the_centres_Å": 3.577, "bond_order_between_the_centres": 0.12, "centre's_charge_e": {"intrinsic": 0.48, "Bader": 0.73}, "dipole_moment_D": 0.03, "highest_filled_level_eV": -5.75, "orbital_gap_eV": 4.67, "zero_point_energy_kJ_per_mol": 215.5, "entropy_at_298_K_J_per_mol_K": 437, "strongest_harmonic_infrared_bands_[cm⁻¹,km/mol]": [[249, 37], [414, 323], [1105, 481], [2983, 268], [3043, 156]], "atoms_Å": "In 0.000 0.000 0.000; C -0.427 -2.530 -1.984; O -1.034 -1.464 -1.307; H -0.982 -3.465 -1.844; H 0.593 -2.702 -1.617; H -0.359 -2.340 -3.062; In -3.197 -0.961 -1.285; C -2.742 1.596 0.679; O -2.152 0.533 -0.017; H -2.030 2.060 1.373; H -3.602 1.263 1.273; H -3.092 2.382 -0.002"}}, {"species": "In(OMe)", "name": "methoxoindium", "formula": "CH3InO", "spin": "singlet", "spins_tried": ["singlet", "triplet"], "starts_relaxed": {"by the learned potential": 30, "by DFT, until clearly higher": 6}, "in_PBE0-D3(BJ)": {"bonds_to_the_centre": [{"ligand": "OMe", "count": 1, "distances_Å": {"In–O": 2.004}, "bond_order": 0.88, "relaxed_force_constant_N_per_m": 215, "ligand's_intrinsic_charge_e": -0.51}], "centre's_charge_e": {"intrinsic": 0.51, "Bader": 0.71}, "dipole_moment_D": 1.55, "highest_filled_level_eV": -6.7, "orbital_gap_eV": 5.36, "zero_point_energy_kJ_per_mol": 104.7, "entropy_at_298_K_J_per_mol_K": 306, "strongest_harmonic_infrared_bands_[cm⁻¹,km/mol]": [[433, 86], [1162, 245], [1179, 117], [2970, 173], [3021, 68]], "atoms_Å": "In 0.000 0.000 0.000; C -3.060 -0.978 0.734; O -1.900 -0.638 0.053; H -3.907 -0.362 0.404; H -2.966 -0.849 1.821; H -3.330 -2.027 0.552"}}], "notes_on_the_results": {"remarks": ["The dimer is bridged by 2 OMe."]}, "run_times": ["search over shapes, conformers and spins, with the learned potential OrbMol-v2, 2 runs (6 to 12 atoms): 21 to 110 s each on 4 vCPUs (AMD EPYC).", "PBE0-D3(BJ) relaxations and vibrations, in the DFT code (12 atoms): 187 s on 8 vCPUs (AMD EPYC).", "single points in four functionals, with PBE0's charges and bond orders, in the DFT code (12 atoms): 111 s on 8 vCPUs (AMD EPYC).", "PBE0-D3(BJ) relaxations and vibrations, in the DFT code (6 atoms): 199 s on 4 vCPUs (AMD EPYC).", "single points in four functionals, with PBE0's charges and bond orders, in the DFT code (6 atoms): 54 s on 4 vCPUs (AMD EPYC).", "PBE0 single points without and with spin–orbit coupling, in the DFT code, 2 runs (6 to 12 atoms): 6 to 16 s each on 4 vCPUs (AMD EPYC).", "CCSD(T) in a triple-zeta basis, and MP2 in a quadruple-zeta one, in the DFT code (12 atoms): 149 s on 16 vCPUs (AMD EPYC).", "CCSD(T) in a triple-zeta basis, and MP2 in a quadruple-zeta one, in the DFT code (6 atoms): 16 s on 8 vCPUs (AMD EPYC)."]}